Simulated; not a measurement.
{"formula": "Cs2TlIrBr6", "space_group": "Fm-3m", "property": "Mössbauer parameters", "of": {"nucleus": "193Ir"}, "method": {"name": "r²SCAN+rVV10", "program": "dft", "known_error": "In our tests its isomer shifts missed 7 measured ones by 0.12 mm/s on average, of a range of 2.5, but none was in an alloy."}, "notes": ["The parameters are for atoms at rest. They are calculated with harder PAW data than usual. Velocities are for the γ ray of 73 keV.", "The isomer shift is against Ir metal, from the density at the nucleus by a straight line that is fitted to the measured shifts of 7 sites. So few sites make the known error itself unsure, and five of them are complex ions, which we calculated in salts of our own choice.", "The values leave out spin–orbit coupling.", "The remaining notes are on the crystal's structure and ground state.", "In our tests on compounds of Rh, Ir, Pd, Pt or Au with oxygen or a halogen, the gap in r²SCAN+rVV10 was typically 30 to 50% narrower than HSE06's, which may itself be too wide.", "With spin–orbit coupling a gap in r²SCAN+rVV10 is usually too narrow, so it needn't be nearer the real one than the gap without."], "values": {"sites": {"Ir": {"isomer_shift_mm_per_s": -2.02, "quadrupole_splitting_mm_per_s": 0}}}, "structure": {"cell": {"a": 11.093}, "sites": [["Cs", "8c", 0.25, 0.25, 0.25], ["Tl", "4a", 0, 0, 0], ["Ir", "4b", 0.5, 0.5, 0.5], ["Br", "24e", 0.2749, 0, 0]], "relaxed_in": "r²SCAN+rVV10", "starting_structure": "a calculated one from the Open Quantum Materials Database"}, "ground_state": {"method": "r²SCAN+rVV10", "program": "dft", "energy_above_hull_meV_per_atom": 14, "magnetic_order": "none"}, "notes_on_the_results": {"notes": ["By Löwdin's projections, Ir's d orbitals hold 7.82 electrons. These counts move charge from anions to cations, so they compare only between sites with like neighbours, and to about 0.03 electron."]}, "run_times": {"this_property": ["r²SCAN+rVV10 single point with electric field gradients (10 atoms, 5×5×5 k-mesh, 800 eV cutoff): 29 s on 4 vCPUs (AMD EPYC).", "r²SCAN+rVV10 single point (10 atoms, 5×5×5 k-mesh): 9 s on 4 vCPUs (AMD EPYC).", "Together these used 2.5 vCPU-minutes."]}}